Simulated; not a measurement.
{"formula": "ZnGa2Al4", "space_group": "R-3m", "property": "Bader charges", "method": {"name": "r²SCAN, with Bader's analysis of the density", "program": "our DFT code", "known_error": "In our tests on over 100 crystals, our DFT code's and VASP's mean charges of an element differed by 0.01 e in the median, and by about 0.3 e at most, in perchlorates, where our DFT code's match a calculation with all the electrons."}, "notes": ["Sites are numbered by element in the order of the structure's list, and are given only where an element's atoms differ by 0.05 e or more.", "A Bader charge is not an oxidation state: in a salt it's usually smaller, and in an alloy it also counts how the atoms share the space.", "Our own script averages the atoms' charges, and gives any maximum of the density on a bond between two like atoms of a non-metal or metalloid to those atoms.", "Electrons between the atoms, as in an electride, count as an atom's unless the density has a maximum there."], "values": {"mean_charges_e": {"Zn": -0.44, "Ga": -0.49, "Al": 0.36}, "charges_of_unlike_sites_e": {"Al1": 0.24, "Al2": 0.47}, "mean_basin_volumes_Å3": {"Zn": 16.9, "Ga": 18.4, "Al": 14.6}}, "structure": {"cell": {"a": 2.86, "c": 47.523}, "sites": [["Zn", "3a", 0, 0, 0], ["Ga", "6c", 0, 0, 0.4275], ["Al", "6c", 0, 0, 0.1427], ["Al", "6c", 0, 0, 0.2872]], "relaxed_in": "r²SCAN", "starting_structure": "a calculated one from the Alexandria database"}, "ground_state": {"method": "r²SCAN", "program": "our DFT code", "energy_above_hull_meV_per_atom": 65, "magnetic_order": "none"}, "run_times": {"this_property": ["Our DFT code, r²SCAN single point with Bader charges (7 atoms, 968 k-points): 15 s on 4 vCPUs (AMD EPYC)."]}}